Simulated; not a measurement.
{"formula": "CsC2N7O6", "space_group": "P-1", "property": "refractive index and optical absorption", "method": {"name": "r²SCAN by independent particles, moved to HSE06's gap, without excitons, local fields, phonons or spin–orbit coupling", "program": "dft", "known_error": "In our tests on 54 crystals with direct gaps over 1.2 eV, it missed the refractive index measured below the gap by 3% on average, while Abbe numbers were about a quarter too high, and absorption near the edge was often only half the measured."}, "notes": ["Local fields, which are strong in a molecule or a molecular ion, would lower the index most along its bonds, and can halve the birefringence, though they hardly changed a carbonate's.", "The onsets share the error of HSE06's gap. In our tests on 150 semiconductors to which it gave 1 to 4 eV, HSE06 missed the measured gap by 0.3 eV on average, and was up to about 1 eV too narrow in ionic ones.", "Coordinates of k are in the reciprocal axes of the conventional cell.", "The remaining notes are on the crystal's structure and ground state.", "The gap in r²SCAN is typically 20 to 30% too narrow, by our tests."], "structure": {"cell": {"a": 6.04, "b": 7.849, "c": 10.231, "alpha": 83.8, "beta": 78.85, "gamma": 87.55}, "sites": [["Cs", "2i", 0.2356, 0.2025, 0.3323], ["C", "2i", 0.3365, 0.2812, 0.774], ["C", "2i", 0.4927, 0.7029, 0.3491], ["N", "2i", 0.1647, 0.1439, 0.7651], ["N", "2i", 0.2064, 0.4481, 0.8098], ["N", "2i", 0.2283, 0.6233, 0.5056], ["N", "2i", 0.2859, 0.7788, 0.5233], ["N", "2i", 0.3551, 0.5721, 0.3952], ["N", "2i", 0.4368, 0.2165, 0.9021], ["N", "2i", 0.4533, 0.833, 0.4252], ["O", "2i", -0.0026, 0.5522, 0.1724], ["O", "2i", 0.0633, 0.1729, 0.674], ["O", "2i", 0.1475, 0.021, 0.8487], ["O", "2i", 0.3249, 0.5648, 0.8194], ["O", "2i", 0.3347, 0.2611, 0.0073], ["O", "2i", 0.396, 0.874, 0.1164]], "relaxed_in": "r²SCAN", "starting_structure": "a measured one from the Crystallography Open Database"}, "values": {"refractive_index_at_long_wavelengths": 1.68, "electronic_permittivity": 2.82, "refractive_index_at_589_nm": 1.71, "refractive_index_at_589_nm_by_polarisation": {"at 46° from c": 1.65, "at 24° from b": 1.69, "at 47° from a": 1.8}, "birefringence_at_long_wavelengths": 0.13, "birefringence_at_589_nm": 0.145, "abbe_number": 27, "onset_of_direct_absorption_at_1_per_μm_eV": 3.97, "onset_above_band_gap_eV": 0.1, "onset_of_direct_absorption_at_10_per_μm_eV": 4.28, "direct_absorption_at_589_nm_per_μm": 0, "efficiency_of_an_ideal_solar_cell_0.5_μm_thick_by_direct_absorption_percent": 0.1}, "ground_state": {"method": "r²SCAN", "program": "dft", "energy_above_hull_meV_per_atom": 728, "magnetic_order": "none"}, "notes_on_the_results": {"notes": ["Every transition is moved up by 1.20 eV, which makes the least direct gap 3.88 eV, as in HSE06. That is also its band gap.", "The transition across r²SCAN's least direct gap, at a point near k = (0.14, 0.4, 0.58), is weak: its Kane energy 2|p|²/m is 0.01 eV, as a mean over polarisations. The first transition at that point whose mean Kane energy is 1 eV or more lies 2.51 eV higher.", "Some polarisation reaches 1 per μm at 3.88 eV, and at 4.29 eV all of them do, a spread of 0.42 eV. The first polarisation lies at 39° from a and the last at 23° from b, 89° apart. In between, the strongest absorption falls back to 1.8 per μm, at 3.93 eV.", "Up to 11 eV, the mean ε₂, smoothed, has 5 peaks, of which the lowest in energy and the most prominent are 0.79 at 4.4 eV, 4.1 at 6.3 eV, 2.5 at 8.1 eV and 1.0 at 9.2 eV."]}, "run_times": {"this_property": ["HSE06 single point with band energies (32 atoms, 24 k-points, bands at 5 k-points): 33 s on 32 vCPUs (AMD EPYC).", "r²SCAN single point with independent-particle optics, 2 runs (32 atoms, 40 k-points): 21 s (1 k-point for the optics, 51 empty bands) and 5.4 min (100 empty bands) on 16 vCPUs (AMD EPYC).", "Together these used 1.8 vCPU-hours."]}}